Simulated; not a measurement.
{"formula": "HgCo2Cl6", "space_group": "C2/c", "property": "magnetic ordering temperature, exchange couplings and magnons", "method": {"name": "r²SCAN+U+rVV10 (U = 2.3 eV on Co) fit to collinear orders' energies, with a classical Monte Carlo", "program": "The DFT code and UppASD 6.0.2", "known_error": "On oxides and fluorides with a U it was mostly too low, and came within a quarter of the measured ordering temperature for 7 of 9 in our first test but only 1 of 11 in a second, where it gave 0.1 to 2 times the measured one, and it was far too high for a ferromagnetic iodide."}, "notes": ["The couplings are from the energies of collinear orders, with the relaxed crystal held. 18 runs were made, in cells of up to 36 atoms. The k-meshes have 12 to 24 points.", "The magnons are from linear spin-wave theory without anisotropy.", "The Curie–Weiss temperature is much rougher than an ordering temperature, and can have the wrong sign where couplings compete.", "A coupling's neighbours are the number of such pairs that an atom of its first site has, on average.", "With the same couplings, quantum spins S would have mean-field and Curie–Weiss temperatures (S + 1)/S times as large as these classical ones.", "With a U the couplings and magnons may still be too strong. Classical spins order too low, which can hide that in the temperature.", "The values leave out spin–orbit coupling.", "The remaining notes are on the crystal's structure and ground state.", "In our tests on five chlorides and bromides, the gap in r²SCAN with a U was up to 1.5 eV too narrow.", "r²SCAN+U+rVV10 can choose the wrong magnetic order, or give one to a crystal that really has none."], "caution": "The crystal's structure or ground state is in some doubt; see the notes after the results.", "values": {"neel_temperature_K": 17, "mean_field_temperature_K": 42, "curie_weiss_temperature_K": -42, "model_keeps_the_order": true, "magnon_bandwidth_meV": 7.4, "fastest_magnon_speed_km_per_s": 3.4, "slowest_magnon_speed_km_per_s": 1.4, "mean_spins_with_what_they_induce_μB": {"Co": 3.0}, "chief_couplings": [{"pair": "Co–Co", "distance_Å": 3.69, "neighbours": 2, "spins": "opposed", "J_meV": -4.86}, {"pair": "Co–Co", "distance_Å": 4.79, "neighbours": 1, "spins": "opposed", "J_meV": -0.27}, {"pair": "Co–Co", "distance_Å": 4.99, "neighbours": 1, "spins": "parallel", "J_meV": -0.09}, {"pair": "Co–Co", "distance_Å": 5.78, "neighbours": 1, "spins": "opposed", "J_meV": -0.02}, {"pair": "Co–Co", "distance_Å": 6.04, "neighbours": 2, "spins": "parallel", "J_meV": 0.04}, {"pair": "Co–Co", "distance_Å": 6.36, "neighbours": 2, "spins": "parallel", "J_meV": 0.08}, {"pair": "Co–Co", "distance_Å": 6.71, "neighbours": 1, "spins": "parallel", "J_meV": -0.09}, {"pair": "Co–Co", "distance_Å": 6.99, "neighbours": 1, "spins": "opposed", "J_meV": -0.49}, {"pair": "Co–Co", "distance_Å": 7.3, "neighbours": 2, "spins": "opposed", "J_meV": -0.16}]}, "structure": {"cell": {"a": 13.14, "b": 11.636, "c": 6.361, "beta": 111.76}, "sites": [["Hg", "4e", 0, 0.1689, 0.25], ["Co", "8f", 0.1938, 0.4192, 0.2721], ["Cl", "8f", 0.122, 0.0718, 0.6219], ["Cl", "8f", 0.1301, 0.2525, 0.084], ["Cl", "8f", 0.1282, 0.419, 0.5592]], "relaxed_in": "r²SCAN+U+rVV10 (U = 2.3 eV on Co)", "starting_structure": "a calculated one from the Alexandria database"}, "ground_state": {"method": "r²SCAN+U+rVV10", "program": "dft", "energy_above_hull_meV_per_atom": 74, "magnetic_order": "antiferromagnetic"}, "notes_on_the_results": {"notes": ["They are fitted to E = −Σ J e·e over pairs of unit vectors, so a positive J favours parallel spins. There are 10 couplings, out to 7.3 Å, which take in those of longer bonds. Of the couplings, 1 is too small to tell from none, and taken as none. The fit misses the energies by 0.01 meV per spin, where those energies span 11 meV per spin.", "All of one atom's couplings add up to: Co +10.9 meV. In such a sum each counts as positive where it favours this order. In the model, parallel spins lie 11 meV per spin above this order, with the structure held.", "In the model this order is stable against every small turn, so no spiral, canting or other order lies lower.", "The remaining notes are on the crystal's structure and ground state.", "The crystal's relaxation moved far from the starting structure."]}, "run_times": {"this_property": ["r²SCAN+U+rVV10 single point, 18 runs (spin-polarised): from 16 s (18 atoms, 24 k-points) to 65 s (36 atoms, 12 k-points) on 16 vCPUs (Intel Xeon), summing to 8.7 min.", "UppASD, classical Heisenberg Monte Carlo temperature scan with the model's ground state and spin waves (4 spins and 26 couplings per cell, supercells of some thousands of spins): 15 s on 16 vCPUs (AMD EPYC).", "Together these used 2.4 vCPU-hours."]}}